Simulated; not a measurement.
{"title": "The resistivity that dilute As adds to W", "method": "Plane-wave PAW DFT in our DFT code, at 570 eV with a Fermi–Dirac smearing of 0.1 eV. In a small cell of 64 sites, r²SCAN relaxed each defect from one or more shaken starts with no symmetry, and the lowest end was searched for lower electronic and magnetic states in each functional but LAK, which is run without spin, and only where r²SCAN finds no moment. A moment that gains under 0.01 eV is dropped. That form, and up to two within 0.2 eV of it, were then relaxed with their symmetry held in a large cell of 216 sites at the crystal's own lattice, which chose between them. The resistivity is that of a lone defect in the infinite metal, to all orders in the large cell's self-consistent potential (on 4×4×4 k-points), and is averaged over its equivalent sites and orientations. One at.% is one defect for each 100 of the crystal's atoms. PBEsol, RPBE and LAK take the same structure, scaled to their own volume of the crystal. It's the cold, dilute limit, with no phonons, clusters or Kondo effect, and with no spin–orbit coupling unless that is named.", "our tests": "In our r²SCAN tests on about ten symmetric defects in six good metals, a denser mesh or a smearing of 0.04 eV changed the resistivity by at most 2%, and a cell of half the size by at most 4% (or 5% for one very weak scatterer). On 28 impurities' places, about twice as many fresh starts of the same kinds found nothing lower by more than about 0.01 eV, but other kinds of start often did. The functionals' spread is no bound on the error. Where H, B, C, N, O, F, P, S, Cl or Ar stands for a host atom, it was also searched from farther off that site. That found a lower form or pair at about one site in five, as their records say. Other guests had that search only in a few roomy hosts. About 600 of the searched sites also had a wider search in VASP, which led to a still lower form or pair at about 4% of them, so some of the rest probably have one too.", "lab check": "This method passed its lab check on elemental metals. The main method differed from the measured residual resistivities of 67 solutes and vacancies, in 12 elemental metals, by 30% on average, where our limit for passing is 35%. The 6 vacancies were off by a factor of 1.6 on average (5 too high), and the 12 solutes in cobalt by a factor of 1.6 on average (11 too low). The worst was a magnetic solute, too low by a factor of 4.9 in r²SCAN, but within a quarter in three other functionals. The main method differed from 6 less certain values, among them Ru's only two, by a factor of 2.3 on average. We found no measurement for Rh, Ir or a compound.", "host": {"formula": "W", "structure": "bcc", "space group": "Im-3m (229)", "a, b and c in r²SCAN, Å": [3.169, 3.169, 3.169]}, "defects": [{"defect": "As on the W site", "the added resistivity in the dilute limit, in µΩ·cm per at.%, as a mean over directions": {"r²SCAN": 10.6, "PBEsol": 9.42, "RPBE": 10.9, "LAK": 12.3}, "the methods' range, as % of their mean": 27, "that resistivity from the small cell, in r²SCAN": {"relaxed": 10.6, "with the host's atoms left on their sites": 10.6, "relaxed, with spin–orbit coupling": 15.3}, "the relaxed defect, in r²SCAN": {"nearest atoms' distances from it, Å (and those of their sites in the perfect crystal)": ["8 W at 2.76 (2.74)", "6 W at 3.17 (3.17)"], "largest move of a host atom, Å": 0.02, "swelling of the crystal at a fixed number of sites, Å³, from the stress": -1.3, "Bader charge, e": -0.71}, "search": {"starts": 1}, "doubts": ["Some of these results are doubtful; see the notes after them."], "notes_on_the_results": {"doubts": ["Spin–orbit coupling, which these values lack, raises the small cell's by 44%."]}}], "series": ["The resistivity of As in place of an atom in conductors for wiring", "The resistivity of foreign atoms on the W site of W"], "structures, in r²SCAN": {"crystal": {"primitive vectors, Å": [[-1.5845, 1.5845, 1.5845], [1.5845, -1.5845, 1.5845], [1.5845, 1.5845, -1.5845]], "atoms, Å": ["W 0 0 0"], "supercell, in primitive vectors": [[6, 0, 0], [0, 6, 0], [0, 0, 6]]}, "As on the W site": {"place in the crystal, Å": [0.0, 0.0, 0.0], "nearest atoms, from there": ["As 0 0 0", "W 1.594 1.594 -1.594", "W -1.594 -1.594 1.594", "W 1.594 -1.594 1.594", "W -1.594 1.594 -1.594", "W -1.594 1.594 1.594", "W 1.594 1.594 1.594", "W 1.594 -1.594 -1.594", "W -1.594 -1.594 -1.594", "W 3.173 0 0", "W -3.173 0 0", "W 0 3.173 0", "W 0 0 3.173", "W 0 -3.173 0", "W 0 0 -3.173", "W 0 -3.167 3.167", "W 0 3.167 -3.167", "W -3.167 0 3.167", "W 3.167 3.167 0", "W 3.167 0 3.167", "W -3.167 3.167 0", "W 0 3.167 3.167", "W 0 -3.167 -3.167", "W 3.167 0 -3.167", "W 3.167 -3.167 0", "W -3.167 0 -3.167", "W -3.167 -3.167 0"]}}, "run_times": ["r²SCAN relaxation of the perfect crystal in our DFT code (1 atoms): 5 s on 8 vCPUs (AMD EPYC).", "r²SCAN relaxations from several starts, without symmetry, in our DFT code (64 atoms): 1,203 s on 16 vCPUs (Intel Xeon 6975P-C).", "r²SCAN search for lower electronic states in our DFT code (64 atoms): 1,271 s on 16 vCPUs (AMD EPYC 9755).", "PBEsol stresses of the perfect crystal, for its volume, in our DFT code (1 atoms): 7 s on 8 vCPUs (AMD EPYC).", "PBEsol search for lower electronic states in our DFT code (64 atoms): 210 s on 16 vCPUs (Intel Xeon 6975P-C).", "RPBE stresses of the perfect crystal, for its volume, in our DFT code (1 atoms): 7 s on 8 vCPUs (AMD EPYC).", "RPBE search for lower electronic states in our DFT code (64 atoms): 279 s on 16 vCPUs (Intel Xeon 6975P-C).", "r²SCAN relaxation in our DFT code (216 atoms): 202 s on 16 vCPUs (AMD EPYC 9R45).", "r²SCAN residual resistivity in our DFT code, 3 runs (64 to 216 atoms): 43 to 967 s each on 16 vCPUs (AMD EPYC 9755, AMD EPYC 9R45, Intel Xeon Platinum 8488C).", "PBEsol residual resistivity in our DFT code (216 atoms): 612 s on 16 vCPUs (Intel Xeon 6975P-C).", "RPBE residual resistivity in our DFT code (216 atoms): 616 s on 16 vCPUs (Intel Xeon 6975P-C).", "LAK stresses of the perfect crystal, for its volume, in our DFT code (1 atoms): 7 s on 8 vCPUs (AMD EPYC).", "LAK residual resistivity in our DFT code, in which at least one calculation stopped for want of memory: 182 s on 16 vCPUs (AMD EPYC 9R45).", "LAK residual resistivity in our DFT code (216 atoms): 393 s on 32 vCPUs (AMD EPYC 9755).", "r²SCAN+SOC residual resistivity in our DFT code (64 atoms): 443 s on 16 vCPUs (Intel Xeon 6975P-C).", "r²SCAN single point on the perfect supercell in our DFT code, 2 runs (64 to 216 atoms): 17 to 57 s each on 16 vCPUs (AMD EPYC).", "PBEsol single point on the perfect supercell in our DFT code (216 atoms): 54 s on 16 vCPUs (AMD EPYC).", "RPBE single point on the perfect supercell in our DFT code (216 atoms): 72 s on 16 vCPUs (AMD EPYC).", "r²SCAN stresses of the perfect crystal, for its volume, in our DFT code (1 atoms): 6 s on 8 vCPUs (AMD EPYC)."]}